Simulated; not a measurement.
{"formula": "Ag2In2SiSe6", "space_group": "Cc", "property": "spin–orbit splittings at the band edges", "method": {"name": "r²SCAN with spin–orbit coupling", "program": "dft", "known_error": "In our tests on 11 semiconductors with no atom heavier than tellurium, r²SCAN's split-off energies were typically 5% under the measured ones (in Carrier and Wei, arXiv:cond-mat/0403409), while its gaps are usually too narrow, and its spin splittings have had only one test against measurement (Sakano et al., arXiv:1205.3005)."}, "notes": ["The bands, and so the gap, were made self-consistent with spin–orbit coupling, with no atom moved.", "The remaining notes are on the crystal's structure and ground state.", "r²SCAN+rVV10 puts Cu's and Ag's filled d levels too high, so such a compound's gap is typically 0.6 to 1.1 eV too narrow, and can close."], "structure": {"cell": {"a": 12.702, "b": 7.45, "c": 12.642, "beta": 109.45}, "sites": [["Ag", "4a", 0, 0.0918, 0], ["Ag", "4a", 0.2013, 0.2931, 0.6633], ["In", "4a", 0.0198, 0.4047, 0.3087], ["In", "4a", 0.3376, 0.0598, 0.0079], ["Si", "4a", 0.2723, 0.2356, 0.25], ["Se", "4a", 0.0107, 0.2617, 0.494], ["Se", "4a", 0.1962, 0.0058, 0.8043], ["Se", "4a", 0.1976, 0.2674, 0.0619], ["Se", "4a", 0.2285, 0.4796, 0.335], ["Se", "4a", 0.392, 0.2391, 0.6214], ["Se", "4a", 0.4598, 0.2466, 0.2946]], "relaxed_in": "r²SCAN+rVV10", "starting_structure": "a calculated one from the Materials Project"}, "values": {"r²SCAN_gap_without_the_coupling_eV": 0.89, "r²SCAN_gap_with_the_coupling_eV": 0.88, "valence_top_at": "Γ", "conduction_bottom_at": "Γ", "valence_spin_splitting_meV": 0, "valence_spin_splitting_coefficient_α_eV_Å": 0.08, "conduction_spin_splitting_meV": 0, "conduction_spin_splitting_coefficient_α_eV_Å": 0.05}, "measured": ["Measured: optical gap 1.72 eV (single crystal, 200 K).", "Measured: optical gap 1.68 eV (single crystal, 300 K)."], "ground_state": {"method": "r²SCAN+rVV10", "program": "dft", "energy_above_hull_meV_per_atom": 0, "magnetic_order": "none"}, "notes_on_the_results": {"notes": ["Without the coupling, neither edge is a threefold level that lies clear of the other bands, so no split-off energy is given.", "Spins at the valence edge: the band's two branches lie within 1 meV of each other. Near Γ they part by 2αk, with a linear coefficient α of 0.08 eV Å along [0 1 0], 0.06 roughly along [1 0 2], and next to nothing at right angles to both. The spins turn the opposite way to k as k goes round the point, in Dresselhaus's pattern. Their component along any one axis makes up at most 61% of their squared length, with each direction of k weighted by its splitting squared. Rashba's pattern makes up 15% of the spins' squared length, with the same weights.", "Spins at the conduction edge: the band's two branches lie within 1 meV of each other. Near Γ they part by 2αk, with a linear coefficient α of 0.05 eV Å roughly along [2 0 −3], under 0.05 along [0 1 0], and next to nothing at right angles to both. The spins circle round the point at right angles to k, in Rashba's pattern. Their component along any one axis makes up at most 75% of their squared length, with each direction of k weighted by its splitting squared. Rashba's pattern makes up 86% of the spins' squared length, with the same weights."]}, "run_times": {"this_property": ["r²SCAN single point (22 atoms, 18 k-points): 30 s on 4 vCPUs (AMD EPYC).", "r²SCAN single point (22 atoms, 75 k-points): 29 s on 16 vCPUs (AMD EPYC).", "r²SCAN single point with band energies, 2 runs (22 atoms, 48 k-points): 23 s (bands at 5 k-points) and 72 s (bands at 87 k-points) on 16 vCPUs (AMD EPYC).", "r²SCAN+SOC single point with band energies (22 atoms, 30 k-points, with a search for the band edges over many further k-points): 4.3 min on 16 vCPUs (AMD EPYC).", "Together these used 1.7 vCPU-hours."]}}